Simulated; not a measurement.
{"material": "amorphous Y₀.₈Si₀.₂O₁.₆ on InGaSb₂", "family": "amorphous insulators on silicon, germanium and other cubic channels", "design": {"channel": "InGaSb2", "host": "Y", "guest": "Si", "share": 0.2, "nitrogen": 0}, "what": "one periodic stack of amorphous Y₀.₈Si₀.₂O₁.₆ and InGaSb₂(001), with two interfaces", "formula": "Ga24In24Y52O116Sb40Si13", "method": "A stack is periodic, with two abrupt interfaces on InGaSb₂(001), and has no native oxide, interlayer, hydrogen or fixed charge. Both of the channel's faces end in Ga and In. The insulator has just enough extra anions to take the electrons of the faces' cut bonds. The channel is an unstrained, ordered cell of eight atoms, and not a random alloy. The insulator was melted and quenched between the faces by the learned potential PET-MAD, with every mass set to 25 u, under restraints that keep the channel whole, its back bonds free of anions, the anions apart and the film unpolarised. Then r²SCAN relaxed it for up to about eight steps at one k-point, with the channel's inner planes held, and lined up the two sides by the potentials at their atoms. The insulator's edges are medians over 6 cells of the glass alone, which PET-MAD quenched and r²SCAN relaxed. They are from PBE0 with 1/ε∞ of exact exchange, in one snapshot of PET-MAD's zero-point and 300 K vibrations. The channel's edges are HSE06's at r²SCAN's lattice, with the valence edge raised as spin–orbit coupling raises r²SCAN's. The code is our DFT code, but for the channel's lattice and spin–orbit shift and the glass's ε∞, which are VASP's.", "check_against_measurements": {"summary": "This method failed its check, against internal photoemission from one group on 12 channels and photoemission from seven groups on silicon. Between channels, a change in the insulator's conduction edge over the channel's valence edge was 0.68 eV off (root mean square), where 0.5 was allowed and predicting no change gives 0.70. A change of insulator was 0.69 eV off for electrons, against 0.64, and 0.87 for holes, against 0.92. Without silica, both were about twice as far off as predicting no change. Against internal photoemission, the conduction edges of insulators other than silica lay 0.5 eV too low on silicon, on average, and 0.5 eV too high on germanium. Barriers for holes were 0.7 eV too high on average, and Al₂O₃'s and HfO₂'s on silicon 0.9 to 2.3 eV too high. Nine of the alloy channels weren't compared, SiGe among them. The channel's gap, which the barrier for electrons subtracts, is unchecked, as are the density, the permittivity and the bonds.", "properties": {}}, "caveats": ["The potential feels no long-range field, and it sets where the ions near the interface end up, and so the interface's dipole. Melting eight pairs again in r²SCAN moved their mean barriers by up to 0.7 eV, and the standard errors leave that out.", "A stack has a gap if r²SCAN gives it over 0.3 eV at its one k-point. The others are averaged in, and the mean is unsound if they are the majority.", "By our own rule, a cell is partly crystallised if its cations' strongest Bragg peak is over half a perfect crystal's. Glassy ones have 0.15 to 0.4 of it, and some lie between.", "The hybrid's gaps of these glasses can miss those of real films by about 2 eV either way. Silica's is 9.9 eV against a measured 8.9 (Afanas'ev and Stesmans, 2000)."], "caution": "Some of these results are doubtful; see the notes after them.", "this_stack": {"electron_barrier_ev": 2.839, "hole_barrier_ev": 3.311, "r2scan_gap_at_one_k_point_ev": 0.921}, "mean_of_all_stacks": {"electron_barrier_ev": 3.152, "hole_barrier_ev": 2.999, "percent_with_a_gap": 100.0}, "partly_crystallised": false, "strongest_bragg_peak_of_the_cations": 0.245, "mean_atom_of_the_channel_faces": {"bonds_to_insulator_anions": 2.188, "bonds_to_insulator_cations": 0.062, "bonds_along_the_face": 0.0, "share_with_under_four_bonds": 0.188}, "largest_force_left_ev_angstrom": 0.056, "quench_ps": 13.8, "structure_from_learned_potential": {"lattice_angstrom": [[12.697, 0.0, 0.0], [0.0, 12.697, 0.0], [0.0, 0.0, 33.832]], "sites_fractional": [["Ga", 0.9787, 0.9827, 0.4659], ["In", 0.249, 0.2574, 0.4861], ["Ga", 0.0464, 0.5167, 0.4628], ["In", 0.2605, 0.7257, 0.4782], ["Ga", 0.5215, 0.9968, 0.4693], ["In", 0.7142, 0.2181, 0.4692], ["Ga", 0.5405, 0.5403, 0.4735], ["In", 0.7524, 0.7352, 0.4862], ["Sb", 0.128, 0.3574, 0.4229], ["Sb", 0.3882, 0.1331, 0.4313], ["Sb", 0.1257, 0.867, 0.4259], ["Sb", 0.3966, 0.63, 0.4223], ["Sb", 0.6208, 0.3828, 0.4259], ["Sb", 0.8796, 0.1271, 0.4221], ["Sb", 0.627, 0.8588, 0.4236], ["Sb", 0.8914, 0.6325, 0.4269], ["Ga", 0.9992, 0.2476, 0.3748], ["In", 0.2539, 0.0052, 0.3795], ["Ga", 0.0037, 0.7543, 0.3762], ["In", 0.2562, 0.5026, 0.3772], ["Ga", 0.5001, 0.2544, 0.3783], ["In", 0.7457, 0.9943, 0.3763], ["Ga", 0.5041, 0.7557, 0.3749], ["In", 0.7596, 0.5039, 0.3776], ["Sb", 0.1164, 0.125, 0.3284], ["Sb", 0.3836, 0.375, 0.3284], ["Sb", 0.1164, 0.625, 0.3284], ["Sb", 0.3836, 0.875, 0.3284], ["Sb", 0.6164, 0.125, 0.3284], ["Sb", 0.8836, 0.375, 0.3284], ["Sb", 0.6164, 0.625, 0.3284], ["Sb", 0.8836, 0.875, 0.3284], ["Ga", 0.0, 0.0, 0.2815], ["In", 0.25, 0.25, 0.2815], ["Ga", 0.0, 0.5, 0.2815], ["In", 0.25, 0.75, 0.2815], ["Ga", 0.5, 0.0, 0.2815], ["In", 0.75, 0.25, 0.2815], ["Ga", 0.5, 0.5, 0.2815], ["In", 0.75, 0.75, 0.2815], ["Sb", 0.1164, 0.375, 0.2346], ["Sb", 0.3836, 0.125, 0.2346], ["Sb", 0.1164, 0.875, 0.2346], ["Sb", 0.3836, 0.625, 0.2346], ["Sb", 0.6164, 0.375, 0.2346], ["Sb", 0.8836, 0.125, 0.2346], ["Sb", 0.6164, 0.875, 0.2346], ["Sb", 0.8836, 0.625, 0.2346], ["Ga", 0.0, 0.25, 0.1877], ["In", 0.25, 0.0, 0.1877], ["Ga", 0.0, 0.75, 0.1877], ["In", 0.25, 0.5, 0.1877], ["Ga", 0.5, 0.25, 0.1877], ["In", 0.75, 0.0, 0.1877], ["Ga", 0.5, 0.75, 0.1877], ["In", 0.75, 0.5, 0.1877], ["Sb", 0.1164, 0.125, 0.1407], ["Sb", 0.3836, 0.375, 0.1407], ["Sb", 0.1164, 0.625, 0.1407], ["Sb", 0.3836, 0.875, 0.1407], ["Sb", 0.6164, 0.125, 0.1407], ["Sb", 0.8836, 0.375, 0.1407], ["Sb", 0.6164, 0.625, 0.1407], ["Sb", 0.8836, 0.875, 0.1407], ["Ga", 0.0079, 0.998, 0.092], ["In", 0.2403, 0.2584, 0.0924], ["Ga", 0.0005, 0.5025, 0.0959], ["In", 0.2538, 0.7466, 0.0934], ["Ga", 0.4986, 0.0017, 0.0923], ["In", 0.7569, 0.2455, 0.0941], ["Ga", 0.4935, 0.5079, 0.0955], ["In", 0.7362, 0.7641, 0.0932], ["Sb", 0.103, 0.3858, 0.0429], ["Sb", 0.3777, 0.1336, 0.0464], ["Sb", 0.146, 0.8922, 0.0461], ["Sb", 0.4096, 0.6486, 0.045], ["Sb", 0.612, 0.3755, 0.0559], ["Sb", 0.8991, 0.1394, 0.0426], ["Sb", 0.6041, 0.8802, 0.0408], ["Sb", 0.879, 0.6281, 0.0524], ["Ga", 0.9506, 0.2983, 0.9899], ["In", 0.294, 0.0269, 0.981], ["Ga", 0.9798, 0.7914, 0.0239], ["In", 0.2703, 0.5101, 0.0126], ["Ga", 0.5062, 0.2534, 0.0036], ["In", 0.7194, 0.0546, 0.0082], ["Ga", 0.4787, 0.7977, 0.9689], ["In", 0.7536, 0.4865, 0.0097], ["O", 0.9391, 0.2259, 0.5746], ["O", 0.5133, 0.3872, 0.8808], ["O", 0.7337, 0.1122, 0.7861], ["Y", 0.0032, 0.9396, 0.7466], ["Si", 0.7326, 0.8982, 0.6098], ["Y", 0.6696, 0.3057, 0.9405], ["Y", 0.5733, 0.7977, 0.762], ["O", 0.087, 0.5852, 0.6831], ["O", 0.4194, 0.9284, 0.9704], ["O", 0.4763, 0.4618, 0.5105], ["O", 0.1288, 0.8805, 0.7882], ["O", 0.1839, 0.5686, 0.4843], ["Y", 0.0052, 0.3146, 0.6292], ["O", 0.6385, 0.9292, 0.8088], ["Y", 0.8782, 0.1869, 0.755], ["Y", 0.2026, 0.1632, 0.7905], ["Si", 0.8138, 0.4762, 0.8654], ["O", 0.8614, 0.9533, 0.7983], ["O", 0.6125, 0.1626, 0.9806], ["O", 0.7474, 0.0118, 0.9443], ["Y", 0.8853, 0.8519, 0.854], ["Y", 0.4738, 0.7983, 0.6463], ["O", 0.726, 0.2532, 0.5924], ["Y", 0.1405, 0.4776, 0.7369], ["O", 0.9598, 0.3514, 0.7626], ["Y", 0.734, 0.2066, 0.8474], ["Y", 0.1614, 0.4202, 0.924], ["O", 0.1725, 0.3395, 0.6182], ["Y", 0.4721, 0.4506, 0.655], ["O", 0.116, 0.592, 0.9194], ["Y", 0.2425, 0.7644, 0.5767], ["O", 0.2765, 0.0787, 0.7249], ["O", 0.299, 0.4977, 0.9525], ["Si", 0.7023, 0.5834, 0.9306], ["Y", 0.1958, 0.5133, 0.6317], ["O", 0.8631, 0.2561, 0.6544], ["O", 0.9183, 0.866, 0.9855], ["O", 0.2432, 0.7401, 0.8414], ["O", 0.7208, 0.9387, 0.7406], ["Si", 0.4369, 0.1676, 0.6542], ["O", 0.3947, 0.8605, 0.5893], ["Y", 0.8637, 0.0915, 0.6528], ["O", 0.4411, 0.153, 0.5695], ["Y", 0.5943, 0.5174, 0.8331], ["O", 0.3635, 0.4441, 0.6044], ["O", 0.6455, 0.4619, 0.7767], ["O", 0.4142, 0.8421, 0.7899], ["O", 0.0474, 0.4755, 0.5204], ["O", 0.6096, 0.6501, 0.4984], ["O", 0.8467, 0.8513, 0.5919], ["Y", 0.2629, 0.6803, 0.9057], ["O", 0.2451, 0.0743, 0.8861], ["O", 0.7364, 0.6671, 0.9633], ["Y", 0.7871, 0.7976, 0.7027], ["Y", 0.3859, 0.6668, 0.81], ["O", 0.5503, 0.688, 0.8267], ["O", 0.0387, 0.1036, 0.776], ["O", 0.4768, 0.0307, 0.7474], ["O", 0.7307, 0.3814, 0.8709], ["Y", 0.0303, 0.3501, 0.8242], ["O", 0.9336, 0.7835, 0.9125], ["O", 0.778, 0.5575, 0.8313], ["O", 0.0322, 0.5625, 0.7731], ["O", 0.8412, 0.5177, 0.7281], ["Y", 0.2023, 0.9143, 0.8523], ["Y", 0.6086, 0.0117, 0.6961], ["O", 0.6362, 0.0765, 0.4882], ["Si", 0.3221, 0.1667, 0.9017], ["Y", 0.1856, 0.0493, 0.6566], ["O", 0.2378, 0.6937, 0.6367], ["O", 0.2941, 0.4932, 0.6884], ["Y", 0.9934, 0.8118, 0.5256], ["O", 0.1453, 0.0415, 0.9601], ["Y", 0.5395, 0.0227, 0.9309], ["O", 0.3146, 0.1683, 0.641], ["O", 0.9398, 0.7567, 0.6573], ["O", 0.8846, 0.6772, 0.5218], ["O", 0.394, 0.1199, 0.9373], ["O", 0.1969, 0.989, 0.5948], ["O", 0.5625, 0.4, 0.7063], ["O", 0.0936, 0.1956, 0.8486], ["O", 0.499, 0.3458, 0.9626], ["O", 0.4507, 0.1892, 0.7018], ["Y", 0.921, 0.5676, 0.6657], ["O", 0.9939, 0.4857, 0.6133], ["O", 0.9387, 0.4576, 0.8632], ["Y", 0.4612, 0.9987, 0.816], ["Y", 0.3515, 0.0163, 0.5588], ["Y", 0.4605, 0.502, 0.9271], ["O", 0.6082, 0.6064, 0.8994], ["O", 0.7629, 0.9308, 0.6551], ["Y", 0.6408, 0.5603, 0.7237], ["Y", 0.9129, 0.5305, 0.5571], ["O", 0.3946, 0.2133, 0.8646], ["O", 0.8455, 0.6437, 0.6046], ["Y", 0.7782, 0.8265, 0.9467], ["O", 0.5877, 0.1919, 0.8945], ["Si", 0.1742, 0.4997, 0.5262], ["O", 0.5976, 0.848, 0.9425], ["Y", 0.1006, 0.1601, 0.9169], ["Y", 0.9754, 0.6275, 0.89], ["O", 0.7459, 0.6465, 0.6761], ["Y", 0.5982, 0.1403, 0.5958], ["O", 0.8868, 0.2322, 0.8221], ["Y", 0.1245, 0.7017, 0.7923], ["O", 0.8272, 0.39, 0.5477], ["Y", 0.7009, 0.3085, 0.661], ["O", 0.7888, 0.1846, 0.5239], ["Si", 0.8272, 0.0816, 0.9158], ["O", 0.423, 0.6947, 0.9379], ["Y", 0.8711, 0.6328, 0.7794], ["Y", 0.7633, 0.9936, 0.5192], ["O", 0.6432, 0.4621, 0.6352], ["O", 0.7923, 0.3164, 0.7225], ["O", 0.5052, 0.2645, 0.635], ["Y", 0.2794, 0.8982, 0.7462], ["Y", 0.3091, 0.2857, 0.5859], ["O", 0.2086, 0.5709, 0.5643], ["O", 0.3622, 0.824, 0.694], ["O", 0.6577, 0.4818, 0.9548], ["Y", 0.1202, 0.7541, 0.6791], ["Y", 0.2901, 0.4369, 0.8242], ["O", 0.9344, 0.7766, 0.7409], ["Y", 0.0763, 0.1007, 0.5661], ["O", 0.9777, 0.4065, 0.6908], ["O", 0.9662, 0.7094, 0.8318], ["O", 0.2229, 0.1685, 0.54], ["O", 0.1546, 0.4223, 0.8623], ["Si", 0.9162, 0.752, 0.6098], ["Y", 0.9704, 0.084, 0.8352], ["Si", 0.821, 0.2671, 0.5595], ["O", 0.9496, 0.0656, 0.9271], ["O", 0.0409, 0.304, 0.9479], ["O", 0.8136, 0.0447, 0.8694], ["Y", 0.5223, 0.7883, 0.5418], ["Y", 0.3538, 0.6485, 0.7091], ["O", 0.7185, 0.7029, 0.7551], ["O", 0.4486, 0.4521, 0.8024], ["O", 0.7942, 0.2039, 0.9144], ["O", 0.0355, 0.9477, 0.8682], ["Y", 0.5799, 0.7876, 0.8781], ["O", 0.587, 0.8413, 0.6955], ["O", 0.9041, 0.0592, 0.7126], ["O", 0.3794, 0.2095, 0.7729], ["O", 0.0046, 0.0003, 0.5223], ["O", 0.8206, 0.3547, 0.981], ["O", 0.7421, 0.8129, 0.883], ["O", 0.8126, 0.5498, 0.9073], ["O", 0.1608, 0.795, 0.521], ["O", 0.7156, 0.0075, 0.5849], ["O", 0.518, 0.6515, 0.5844], ["Y", 0.6607, 0.6232, 0.62], ["O", 0.5709, 0.2525, 0.8232], ["Si", 0.3922, 0.1253, 0.7375], ["O", 0.2079, 0.7319, 0.7352], ["O", 0.4995, 0.625, 0.667], ["O", 0.0284, 0.7562, 0.5872], ["Si", 0.8903, 0.3989, 0.7266], ["O", 0.495, 0.9457, 0.8758], ["O", 0.6359, 0.8159, 0.6091], ["Si", 0.5131, 0.2659, 0.866], ["O", 0.2474, 0.2612, 0.9184], ["O", 0.3608, 0.7064, 0.5295], ["O", 0.6869, 0.1356, 0.6625], ["O", 0.4521, 0.9425, 0.5131], ["Y", 0.406, 0.5486, 0.5546], ["O", 0.254, 0.5652, 0.782], ["O", 0.4846, 0.6496, 0.7503], ["O", 0.6813, 0.848, 0.5248], ["O", 0.8709, 0.8893, 0.4842], ["Y", 0.5266, 0.3419, 0.7653], ["Si", 0.7379, 0.9833, 0.7851], ["O", 0.2913, 0.0178, 0.807], ["O", 0.0442, 0.1199, 0.6335], ["O", 0.365, 0.5638, 0.8695], ["O", 0.2474, 0.393, 0.528], ["O", 0.1913, 0.8357, 0.9133], ["O", 0.1795, 0.3417, 0.7835], ["Y", 0.0486, 0.9058, 0.9366], ["O", 0.1271, 0.9259, 0.6983], ["O", 0.4932, 0.0537, 0.6451]]}, "structure_after_r2scan": {"lattice_angstrom": [[12.697, 0.0, 0.0], [0.0, 12.697, 0.0], [0.0, 0.0, 33.832]], "sites_fractional": [["Ga", 0.9669, 0.9731, 0.4641], ["In", 0.2395, 0.2474, 0.4831], ["Ga", 0.0385, 0.5104, 0.4592], ["In", 0.249, 0.7191, 0.4764], ["Ga", 0.5115, 0.9898, 0.4681], ["In", 0.7047, 0.2096, 0.467], ["Ga", 0.5295, 0.5363, 0.4722], ["In", 0.7421, 0.7302, 0.484], ["Sb", 0.1213, 0.351, 0.421], ["Sb", 0.3839, 0.1308, 0.4302], ["Sb", 0.1205, 0.865, 0.4253], ["Sb", 0.3901, 0.6278, 0.4212], ["Sb", 0.616, 0.3797, 0.426], ["Sb", 0.8742, 0.1235, 0.4215], ["Sb", 0.619, 0.8534, 0.4224], ["Sb", 0.8877, 0.6308, 0.4255], ["Ga", 0.9939, 0.2429, 0.3738], ["In", 0.2506, 0.0028, 0.3793], ["Ga", 0.0014, 0.7517, 0.3754], ["In", 0.2523, 0.4976, 0.3772], ["Ga", 0.4982, 0.2532, 0.3777], ["In", 0.7417, 0.9897, 0.376], ["Ga", 0.4988, 0.7504, 0.3734], ["In", 0.7563, 0.4998, 0.3777], ["Sb", 0.1164, 0.125, 0.3284], ["Sb", 0.3836, 0.375, 0.3284], ["Sb", 0.1164, 0.625, 0.3284], ["Sb", 0.3836, 0.875, 0.3284], ["Sb", 0.6164, 0.125, 0.3284], ["Sb", 0.8836, 0.375, 0.3284], ["Sb", 0.6164, 0.625, 0.3284], ["Sb", 0.8836, 0.875, 0.3284], ["Ga", 0.0, 0.0, 0.2815], ["In", 0.25, 0.25, 0.2815], ["Ga", 0.0, 0.5, 0.2815], ["In", 0.25, 0.75, 0.2815], ["Ga", 0.5, 0.0, 0.2815], ["In", 0.75, 0.25, 0.2815], ["Ga", 0.5, 0.5, 0.2815], ["In", 0.75, 0.75, 0.2815], ["Sb", 0.1164, 0.375, 0.2346], ["Sb", 0.3836, 0.125, 0.2346], ["Sb", 0.1164, 0.875, 0.2346], ["Sb", 0.3836, 0.625, 0.2346], ["Sb", 0.6164, 0.375, 0.2346], ["Sb", 0.8836, 0.125, 0.2346], ["Sb", 0.6164, 0.875, 0.2346], ["Sb", 0.8836, 0.625, 0.2346], ["Ga", 0.0, 0.25, 0.1877], ["In", 0.25, 0.0, 0.1877], ["Ga", 0.0, 0.75, 0.1877], ["In", 0.25, 0.5, 0.1877], ["Ga", 0.5, 0.25, 0.1877], ["In", 0.75, 0.0, 0.1877], ["Ga", 0.5, 0.75, 0.1877], ["In", 0.75, 0.5, 0.1877], ["Sb", 0.1164, 0.125, 0.1407], ["Sb", 0.3836, 0.375, 0.1407], ["Sb", 0.1164, 0.625, 0.1407], ["Sb", 0.3836, 0.875, 0.1407], ["Sb", 0.6164, 0.125, 0.1407], ["Sb", 0.8836, 0.375, 0.1407], ["Sb", 0.6164, 0.625, 0.1407], ["Sb", 0.8836, 0.875, 0.1407], ["Ga", 0.0059, 0.9995, 0.0916], ["In", 0.2413, 0.256, 0.0912], ["Ga", 0.0011, 0.5013, 0.0951], ["In", 0.2538, 0.7465, 0.0926], ["Ga", 0.4992, 1.0, 0.0918], ["In", 0.7548, 0.2477, 0.0934], ["Ga", 0.4941, 0.5067, 0.0949], ["In", 0.738, 0.7622, 0.0924], ["Sb", 0.1008, 0.3821, 0.0409], ["Sb", 0.376, 0.1268, 0.0443], ["Sb", 0.1416, 0.8908, 0.0448], ["Sb", 0.4088, 0.6452, 0.043], ["Sb", 0.6083, 0.3736, 0.0525], ["Sb", 0.8933, 0.1374, 0.0406], ["Sb", 0.602, 0.8747, 0.0397], ["Sb", 0.8765, 0.6221, 0.0504], ["Ga", 0.9464, 0.2959, 0.9879], ["In", 0.2912, 0.0145, 0.9795], ["Ga", 0.9763, 0.7858, 0.0224], ["In", 0.27, 0.5036, 0.0099], ["Ga", 0.5044, 0.2454, 0.0005], ["In", 0.7158, 0.047, 0.0058], ["Ga", 0.474, 0.7856, 0.9626], ["In", 0.7473, 0.4866, 0.0051], ["O", 0.9266, 0.2162, 0.5717], ["O", 0.5081, 0.3775, 0.8769], ["O", 0.7228, 0.0929, 0.7845], ["Y", 0.9926, 0.923, 0.7438], ["Si", 0.722, 0.8854, 0.6067], ["Y", 0.6674, 0.297, 0.9373], ["Y", 0.5619, 0.7813, 0.7586], ["O", 0.0764, 0.568, 0.6796], ["O", 0.4167, 0.9167, 0.9657], ["O", 0.466, 0.4579, 0.5093], ["O", 0.1178, 0.8617, 0.785], ["O", 0.1756, 0.5601, 0.4812], ["Y", 0.9932, 0.3006, 0.6265], ["O", 0.631, 0.906, 0.8073], ["Y", 0.8678, 0.1692, 0.7532], ["Y", 0.1938, 0.1472, 0.7909], ["Si", 0.8048, 0.4635, 0.8619], ["O", 0.8523, 0.9359, 0.7953], ["O", 0.6092, 0.1538, 0.9774], ["O", 0.7422, 0.9984, 0.9419], ["Y", 0.887, 0.8345, 0.8503], ["Y", 0.4616, 0.7773, 0.6424], ["O", 0.7134, 0.2429, 0.5901], ["Y", 0.1318, 0.4595, 0.7336], ["O", 0.9535, 0.3331, 0.759], ["Y", 0.7266, 0.1917, 0.8453], ["Y", 0.1573, 0.4055, 0.9221], ["O", 0.1607, 0.3242, 0.6144], ["Y", 0.4573, 0.4315, 0.6532], ["O", 0.1108, 0.5763, 0.917], ["Y", 0.2301, 0.7557, 0.5744], ["O", 0.2664, 0.0594, 0.7206], ["O", 0.2951, 0.4851, 0.9493], ["Si", 0.6932, 0.5749, 0.9258], ["Y", 0.1838, 0.4984, 0.6283], ["O", 0.8499, 0.2423, 0.651], ["O", 0.916, 0.8527, 0.9817], ["O", 0.2335, 0.7235, 0.8382], ["O", 0.7071, 0.9206, 0.7384], ["Si", 0.4218, 0.1521, 0.6509], ["O", 0.3822, 0.8499, 0.5872], ["Y", 0.85, 0.0785, 0.6504], ["O", 0.4308, 0.1412, 0.5656], ["Y", 0.5838, 0.5048, 0.8298], ["O", 0.3497, 0.4315, 0.6019], ["O", 0.6344, 0.4457, 0.7736], ["O", 0.4042, 0.8282, 0.7866], ["O", 0.037, 0.4666, 0.5163], ["O", 0.597, 0.6478, 0.4969], ["O", 0.8362, 0.8369, 0.5897], ["Y", 0.2573, 0.6636, 0.9034], ["O", 0.2389, 0.0646, 0.8798], ["O", 0.7303, 0.6547, 0.9598], ["Y", 0.7741, 0.779, 0.6999], ["Y", 0.377, 0.653, 0.8077], ["O", 0.5423, 0.6766, 0.822], ["O", 0.0309, 0.0854, 0.774], ["O", 0.4685, 0.0141, 0.7417], ["O", 0.7248, 0.3668, 0.8686], ["Y", 0.0216, 0.3365, 0.8213], ["O", 0.9318, 0.7688, 0.9093], ["O", 0.7661, 0.541, 0.8271], ["O", 0.0234, 0.5446, 0.7696], ["O", 0.832, 0.4995, 0.7251], ["Y", 0.1963, 0.897, 0.8491], ["Y", 0.5992, 0.9907, 0.6915], ["O", 0.6283, 0.0678, 0.4854], ["Si", 0.3155, 0.1537, 0.8982], ["Y", 0.1712, 0.0326, 0.6533], ["O", 0.2273, 0.6783, 0.6333], ["O", 0.2826, 0.4759, 0.6855], ["Y", 0.9789, 0.8028, 0.5249], ["O", 0.1447, 0.0277, 0.9554], ["Y", 0.5347, 0.0133, 0.9275], ["O", 0.3007, 0.1493, 0.6358], ["O", 0.9265, 0.7398, 0.6552], ["O", 0.8717, 0.6683, 0.5201], ["O", 0.3867, 0.1052, 0.9335], ["O", 0.1818, 0.9734, 0.5913], ["O", 0.5551, 0.3809, 0.7031], ["O", 0.0836, 0.1824, 0.846], ["O", 0.4951, 0.3348, 0.9586], ["O", 0.4306, 0.1791, 0.6982], ["Y", 0.9095, 0.5504, 0.6631], ["O", 0.9822, 0.4714, 0.6104], ["O", 0.9298, 0.4461, 0.859], ["Y", 0.4501, 0.989, 0.811], ["Y", 0.3393, 0.0049, 0.5571], ["Y", 0.4575, 0.4904, 0.9245], ["O", 0.6015, 0.6011, 0.8943], ["O", 0.7501, 0.9159, 0.6526], ["Y", 0.6267, 0.5449, 0.721], ["Y", 0.903, 0.5197, 0.554], ["O", 0.3877, 0.205, 0.8618], ["O", 0.8319, 0.6284, 0.6021], ["Y", 0.7748, 0.8136, 0.9429], ["O", 0.5816, 0.1823, 0.8921], ["Si", 0.1641, 0.4893, 0.5226], ["O", 0.5915, 0.8345, 0.9354], ["Y", 0.0936, 0.148, 0.9146], ["Y", 0.9703, 0.6115, 0.888], ["O", 0.7334, 0.6268, 0.6731], ["Y", 0.587, 0.1292, 0.5928], ["O", 0.8783, 0.2173, 0.819], ["Y", 0.1154, 0.6841, 0.7893], ["O", 0.8148, 0.3806, 0.545], ["Y", 0.6877, 0.2947, 0.6592], ["O", 0.7758, 0.1765, 0.5217], ["Si", 0.8214, 0.0679, 0.9133], ["O", 0.4131, 0.6772, 0.9367], ["Y", 0.8617, 0.6159, 0.7761], ["Y", 0.7568, 0.9867, 0.5169], ["O", 0.6263, 0.4443, 0.6307], ["O", 0.7834, 0.2978, 0.7203], ["O", 0.4885, 0.2499, 0.6316], ["Y", 0.2676, 0.8815, 0.7427], ["Y", 0.2985, 0.2729, 0.5824], ["O", 0.197, 0.5583, 0.5612], ["O", 0.3533, 0.8045, 0.6913], ["O", 0.647, 0.4736, 0.9498], ["Y", 0.109, 0.7366, 0.676], ["Y", 0.2813, 0.4229, 0.8213], ["O", 0.9222, 0.7595, 0.7382], ["Y", 0.0635, 0.0909, 0.5634], ["O", 0.967, 0.3893, 0.6874], ["O", 0.9603, 0.6897, 0.8287], ["O", 0.2108, 0.1568, 0.5367], ["O", 0.1465, 0.407, 0.8599], ["Si", 0.9032, 0.7358, 0.6077], ["Y", 0.9618, 0.0698, 0.8334], ["Si", 0.8084, 0.2579, 0.5574], ["O", 0.9446, 0.0501, 0.9233], ["O", 0.0342, 0.2923, 0.9449], ["O", 0.8057, 0.0315, 0.8669], ["Y", 0.5124, 0.78, 0.5401], ["Y", 0.3424, 0.6304, 0.7072], ["O", 0.7073, 0.6853, 0.7515], ["O", 0.4389, 0.4342, 0.7989], ["O", 0.7895, 0.1904, 0.9121], ["O", 0.0321, 0.9333, 0.8648], ["Y", 0.5831, 0.7879, 0.869], ["O", 0.5784, 0.8201, 0.6913], ["O", 0.8932, 0.0438, 0.7099], ["O", 0.3721, 0.1841, 0.7716], ["O", 0.9838, 0.9909, 0.5216], ["O", 0.8178, 0.3552, 0.9766], ["O", 0.7442, 0.7986, 0.879], ["O", 0.8036, 0.5396, 0.903], ["O", 0.1455, 0.7843, 0.5192], ["O", 0.7078, 0.9966, 0.5828], ["O", 0.5006, 0.6452, 0.5849], ["Y", 0.6468, 0.6046, 0.6178], ["O", 0.5644, 0.2384, 0.8205], ["Si", 0.3808, 0.1074, 0.7336], ["O", 0.1964, 0.7153, 0.7316], ["O", 0.4886, 0.6038, 0.6653], ["O", 0.0155, 0.7381, 0.5854], ["Si", 0.8813, 0.3808, 0.7238], ["O", 0.4914, 0.9429, 0.8707], ["O", 0.6244, 0.8043, 0.6051], ["Si", 0.5071, 0.2552, 0.8634], ["O", 0.2408, 0.247, 0.9158], ["O", 0.3491, 0.698, 0.5274], ["O", 0.6733, 0.1219, 0.6597], ["O", 0.4415, 0.9327, 0.5113], ["Y", 0.3922, 0.5407, 0.5535], ["O", 0.246, 0.5498, 0.778], ["O", 0.4742, 0.6322, 0.7475], ["O", 0.6704, 0.844, 0.5222], ["O", 0.86, 0.8781, 0.4807], ["Y", 0.5189, 0.3247, 0.7629], ["Si", 0.728, 0.9641, 0.7831], ["O", 0.2812, 0.9984, 0.8025], ["O", 0.0303, 0.1053, 0.6304], ["O", 0.3582, 0.5509, 0.8655], ["O", 0.2369, 0.3822, 0.5242], ["O", 0.1868, 0.8199, 0.91], ["O", 0.1722, 0.3251, 0.7811], ["Y", 0.0456, 0.8922, 0.9338], ["O", 0.1152, 0.908, 0.6947], ["O", 0.4811, 0.0401, 0.6421]]}, "definitions": "The barrier for holes is the channel's valence edge less the insulator's, and that for electrons is the insulator's conduction edge less the channel's. By our own rule, the glass's valence edge passes over one filled level for every 20 anions, which in oxides usually puts it 0.2 to 0.7 eV under the highest, and with nitrogen can put it further. Its conduction edge passes over up to as many empty levels that are spread over fewer than ten atoms.", "notes_on_the_results": {"caveats": ["The channel has next to no gap in this calculation, and any that the real one has would lower the barrier for electrons."]}, "run_times": ["r²SCAN and HSE06 on the channel's crystal in our DFT code (8 atoms): 296 s on 16 vCPUs (Intel Xeon).", "melt, quench and vibrations of the glass with PET-MAD, 6 runs (104 atoms): 2,905 to 3,006 s each on 4 vCPUs (AMD EPYC).", "r²SCAN relaxation of the glass in our DFT code, 6 runs (104 atoms): 149 to 583 s each on 16 vCPUs (AMD EPYC, Intel Xeon).", "levels of the glass in our DFT code, once with HSE06 and twice with dielectric-dependent PBE0, 6 runs (104 atoms): 224 to 432 s each on 16 vCPUs (AMD EPYC, Intel Xeon).", "melt and quench of the insulator on the channel with PET-MAD, 10 runs (269 atoms): 813 to 1,860 s each on 16 vCPUs (AMD EPYC).", "r²SCAN relaxation of the stack in our DFT code, 10 runs (269 atoms): 345 to 575 s each on 16 vCPUs (AMD EPYC, Intel Xeon)."]}